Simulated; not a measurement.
{"formula": "Ga2TeS4", "space_group": "I4/m", "property": "refractive index and optical absorption", "method": {"name": "r²SCAN+rVV10 by independent particles, moved to HSE06's gap, without excitons, local fields, phonons or spin–orbit coupling", "program": "dft", "known_error": "In our tests on 54 crystals with direct gaps over 1.2 eV, it missed the refractive index measured below the gap by 3% on average, while Abbe numbers were about a quarter too high, and absorption near the edge was often only half the measured."}, "notes": ["Local fields, which are strong in a molecule or a molecular ion, would lower the index most along its bonds, and can halve the birefringence. If p, d or f levels of Te form a band edge, spin–orbit coupling mixes them, which can brighten a weak or forbidden transition, though not one that parity forbids, and can shrink the spread between polarisations.", "The onsets share the error of HSE06's gap. In our tests on 150 semiconductors to which it gave 1 to 4 eV, HSE06 missed the measured gap by 0.3 eV on average, and was up to about 1 eV too narrow in ionic ones.", "Coordinates of k are in the reciprocal axes of the conventional cell.", "The remaining notes are on the crystal's structure and ground state.", "The gap in r²SCAN+rVV10 is typically 20 to 30% too narrow, by our tests."], "caution": "Some of these results are doubtful; see the notes after them.", "structure": {"cell": {"a": 7.246, "c": 6.138}, "sites": [["Ga", "4d", 0, 0.5, 0.25], ["Te", "2a", 0, 0, 0], ["S", "8h", 0.1662, 0.333, 0]], "relaxed_in": "r²SCAN+rVV10", "starting_structure": "a calculated one from the Alexandria database"}, "values": {"refractive_index_at_long_wavelengths": 2.72, "electronic_permittivity": 7.4, "refractive_index_at_589_nm": 2.96, "refractive_index_at_589_nm_by_polarisation": {"across c": 3.16, "along c": 2.5}, "birefringence_at_long_wavelengths": 0.476, "birefringence_at_589_nm": 0.657, "abbe_number": 8.6, "onset_of_direct_absorption_at_1_per_μm_eV": 3.03, "onset_above_band_gap_eV": 0.45, "onset_of_direct_absorption_at_10_per_μm_eV": 3.2, "direct_absorption_at_589_nm_per_μm": 0, "efficiency_of_an_ideal_solar_cell_0.5_μm_thick_by_direct_absorption_percent": 3.5}, "ground_state": {"method": "r²SCAN+rVV10", "program": "dft", "energy_above_hull_meV_per_atom": 8, "magnetic_order": "none"}, "notes_on_the_results": {"notes": ["Every transition is moved up by 0.60 eV, which makes the least direct gap 3.03 eV, as in HSE06. The band gap in HSE06 is 2.59 eV, and without phonons nothing is absorbed between the two.", "The transition across r²SCAN+rVV10's least direct gap, at a point near k = (0.04, 0.08, 0.55), is weak: its Kane energy 2|p|²/m is 0.39 eV, as a mean over polarisations (0.58 across c and 0.00 along c). The first transition at that point whose mean Kane energy is 1 eV or more lies 1.34 eV higher.", "Some polarisation reaches 1 per μm at 3.03 eV, and at 3.13 eV all of them do, a spread of 0.10 eV. By axis, it is first reached at 3.03 eV across c and 3.13 eV along c.", "Up to 10 eV, the mean ε₂, smoothed, has 5 peaks, of which the lowest in energy and the most prominent are 14 at 4.1 eV, 15 at 4.5 eV, 8.2 at 6.3 eV and 8.4 at 8.3 eV.", "Sunlight (AM1.5G) offers 5.2 mA/cm² above the band gap of 2.59 eV, of which a film 500 nm thick on a mirror, with no reflection at its front, absorbs 1.7 by direct transitions. With only the radiative loss of a perfect absorber with that gap, a film's efficiency would be 3.5%. With so indirect a gap a real film also absorbs with a phonon's help, as silicon does, and could be far more efficient.", "Spin–orbit coupling, which is left out, narrows the least direct gap by 0.12 eV, and may move the onsets by as much."]}, "run_times": {"this_property": ["HSE06 single point with band energies (7 atoms, 4×4×4 k-mesh, bands at 4 k-points): 18 s on 16 vCPUs (AMD EPYC).", "r²SCAN+rVV10 single point with independent-particle optics, 2 runs (7 atoms, 96 k-points): 19 s (1 k-point for the optics, 13 empty bands) and 2.1 min (31 empty bands) on 4 vCPUs (AMD EPYC).", "Together these used 15 vCPU-minutes."]}}